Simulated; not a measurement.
{"formula": "KNaGe2Br6", "space_group": "C2/c", "property": "orbital make-up of the electronic states", "method": {"name": "r²SCAN+rVV10, with Löwdin's projections of the states", "program": "our DFT code", "known_error": "In our tests on 61 crystals, our DFT code and VASP agreed within 0.05 eV on a centre and 1 point on a share nine times in ten, but another choice of orbitals often changes a share by 10 to 60% of itself, and typically moves a centre by 0.1 eV, or by 0.3 for an early metal's d and 0.7 for a metal's p."}, "notes": ["Our DFT code projects the states on free atoms' orbitals, made orthogonal by Löwdin's method, and our own script averages over energy, so counts and shares are approximate.", "A shell's centre is the mean energy of the middle 80% of its filled states, over all its element's atoms, and its marks are the means around their 10% and 90% points. Its count includes its share of the bonds, so a formally empty shell has one too.", "Energies are from the valence-band top, and states are counted down to −17 eV. A shell may have gaps between its marks, so its centre is a mean and needn't be a level. Weight in a distant band can pull a mark far out, and the centre too.", "The shares of the highest filled and the lowest empty state are means over any states that are degenerate with them. Those within 0.3 eV can differ, since a flatter band nearby can outweigh that state.", "The rest of the states lies in shells that aren't named, such as most elements' outer s, or in no orbital, as between the atoms. Most metals' empty p shells aren't projected on, so their neighbours' counts and shares take in part of that weight.", "These states are calculated without spin–orbit coupling, which would split Br 4p.", "The remaining notes are on the crystal's structure and ground state.", "The gap of a halide in r²SCAN+rVV10 is typically 25 to 35% too narrow, by our tests."], "caution": "The crystal's structure or ground state is in some doubt; see the notes after the results.", "structure": {"cell": {"a": 13.448, "b": 11.96, "c": 8.353, "beta": 114.28}, "sites": [["K", "4e", 0, 0.0172, 0.25], ["Na", "4e", 0, 0.6769, 0.25], ["Ge", "8f", 0.1442, 0.3375, 0.2479], ["Br", "8f", 0.1528, 0.1734, 0.596], ["Br", "8f", 0.1436, 0.479, 1.0262], ["Br", "8f", 0.1358, 0.1684, 0.0585]], "relaxed_in": "r²SCAN+rVV10", "starting_structure": "a calculated one from the Alexandria database"}, "values": {"filled_shells": {"K 3p": {"electrons_per_atom": 6.0, "centre_eV": -13.16, "lower_mark_eV": -13.2, "upper_mark_eV": -13.1}, "Ge 4s": {"electrons_per_atom": 1.9, "centre_eV": -6.17, "lower_mark_eV": -10.3, "upper_mark_eV": -0.5}, "Ge 4p": {"electrons_per_atom": 1.8, "centre_eV": null, "lower_mark_eV": null, "upper_mark_eV": -0.9}, "Br 4p": {"electrons_per_atom": 5.4, "centre_eV": -2.21, "lower_mark_eV": -4.1, "upper_mark_eV": -1.0}}, "shares_within_0.3_eV_of_the_valence_band_top_percent": {"Br 4p": 63, "Ge 4s": 24, "Ge 4p": 12, "the rest": 1}, "shares_within_0.3_eV_of_the_conduction_band_bottom_percent": {"Ge 4p": 59, "Br 4p": 24, "Ge 4s": 5, "the rest": 12}, "shares_of_the_highest_filled_state_percent": {"Br 4p": 60, "Ge 4s": 24, "Ge 4p": 15, "the rest": 1}, "shares_of_the_lowest_empty_state_percent": {"Ge 4p": 51, "Br 4p": 26, "Ge 4s": 10, "the rest": 12}}, "ground_state": {"method": "r²SCAN+rVV10", "program": "our DFT code", "energy_above_hull_meV_per_atom": 48, "magnetic_order": "none"}, "notes_on_the_results": {"notes": ["Part of Ge 4p lies far down, among the s bands, which pull its lower mark down to −13.7 eV, and can pull its centre too, which comes out at −4.01 eV, so neither is given as a value.", "The highest energy at which K 3p holds most of the states is −13.08 eV, and the next band begins 5.10 eV above that.", "The remaining notes are on the crystal's structure and ground state.", "The crystal's relaxation moved far from the starting structure."]}, "run_times": {"this_property": ["Our DFT code, r²SCAN+rVV10 single point with density of states (20 atoms, 36 k-points, 392-point k-mesh for the density of states): 88 s on 16 vCPUs (Intel Xeon)."]}}